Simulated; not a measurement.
{"formula": "MgZrZn11", "space_group": "C2/m", "property": "electric field gradients and quadrupole couplings", "method": {"name": "r²SCAN", "program": "dft", "known_error": "In our tests on 74 crystals, 83 quadrupole couplings of various elements lay typically 10% from the measured ones, and within 25% four times in five, though small ones can be far off."}, "notes": ["The gradients are for atoms at rest. Vzz is the tensor's principal value of largest size. A coupling is the size of eQVzz/h, for the isotope's tabulated quadrupole moment Q (Stone, IAEA, INDC(NDS)-0833, 2021). A site's number counts its element's sites in the structure's order."], "caution": "Some of these results are doubtful; see the notes after them.", "structure": {"cell": {"a": 5.282, "b": 12.028, "c": 6.7, "beta": 112.96}, "sites": [["Mg", "2a", 0, 0, 0], ["Zr", "2c", 0, 0, 0.5], ["Zn", "2b", 0, 0.5, 0], ["Zn", "4f", 0.25, 0.25, 0.5], ["Zn", "8j", 0.0988, 0.3935, 0.7082], ["Zn", "8j", 0.1872, 0.1793, 0.8466]], "relaxed_in": "r²SCAN", "starting_structure": "a calculated one from the Alexandria database"}, "values": {"sites": {"Mg": {"Vzz_1e21_V_per_m2": 1.1, "asymmetry": 0.45, "isotope": "25Mg", "quadrupole_coupling_size_MHz": 5.28, "highest_NQR_line_MHz": 1.53}, "Zr": {"Vzz_1e21_V_per_m2": 1.69, "asymmetry": 0.98, "isotope": "91Zr", "quadrupole_coupling_size_MHz": 7.19, "highest_NQR_line_MHz": 1.91}, "Zn1": {"Vzz_1e21_V_per_m2": 1.4, "asymmetry": 0.95, "Vzz_axis": "along b", "isotope": "67Zn", "quadrupole_coupling_size_MHz": 4.13, "highest_NQR_line_MHz": 1.1}, "Zn2": {"Vzz_1e21_V_per_m2": -2.24, "asymmetry": 0.67, "Vzz_axis": "at 28° to its shortest bond (to Zn)", "isotope": "67Zn", "quadrupole_coupling_size_MHz": 6.6, "highest_NQR_line_MHz": 1.85}, "Zn3": {"Vzz_1e21_V_per_m2": 1.91, "asymmetry": 0.44, "Vzz_axis": "at 81° to its shortest bond (to Zn)", "isotope": "67Zn", "quadrupole_coupling_size_MHz": 5.63, "highest_NQR_line_MHz": 1.63}, "Zn4": {"Vzz_1e21_V_per_m2": 4.35, "asymmetry": 0.64, "Vzz_axis": "at 88° to its shortest bond (to Zn)", "isotope": "67Zn", "quadrupole_coupling_size_MHz": 12.8, "highest_NQR_line_MHz": 3.6}}}, "ground_state": {"method": "r²SCAN", "program": "dft", "energy_above_hull_meV_per_atom": 58, "magnetic_order": "none"}, "notes_on_the_results": {"notes": ["At Mg and Zr, a coarser mesh of k-points may change the gradient by up to a quarter, or by 0.04 × 10²¹ V/m² where it is small.", "Where the asymmetry is near 1, Vzz's sign and axis say little."]}, "run_times": {"this_property": ["r²SCAN single point with electric field gradients, 2 runs (13 atoms): 19 s (450 k-points) and 38 s (1,120 k-points) on 16 vCPUs (AMD EPYC)."]}}